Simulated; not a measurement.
{"formula": "Rb3CoF6", "space_group": "P-1", "property": "effective masses", "method": {"name": "r²SCAN+U without spin–orbit coupling or phonons, as the bare bands' conductivity masses, averaged over each edge's carriers at 300 K", "program": "The DFT code and BoltzTraP2 26.3.1"}, "notes": ["A carrier's mass is the harmonic mean over directions.", "The distance to the next band is the least at one k-point, among the states within 0.1 eV of the edge.", "The moments are held in their order, which a real crystal may have lost at 300 K. Another order, even of nearly the same energy, can halve or double a heavy mass.", "Values are capped at 50 mₑ. A heavier mass is only rough, and the interpolation's noise can make it far too light.", "These masses can depend strongly on the U, and with the same U two codes differed by a quarter in one of our tests. Real carriers in such a crystal may hop as small polarons, which are left out.", "The remaining notes are on the crystal's structure and ground state.", "In our tests on five chlorides and bromides, the gap in r²SCAN with a U was up to 1.5 eV too narrow. We have tested no fluoride, whose gap may be several eV too narrow.", "r²SCAN+U can choose the wrong magnetic order, or give one to a crystal that really has none."], "caution": "Some of these results are doubtful; see the notes after them.", "values": {"electron_mass_mₑ": "over 50", "electron_masses_by_direction_mₑ": {"at 8° from [01−1]": "over 50", "at 11° from [011]": "over 50", "normal to the bc plane": "over 50"}, "electron_density_of_states_mass_mₑ": 24, "effective_density_of_conduction_states_at_300_K_per_cm3": 2.9e+21, "distance_to_the_next_conduction_band_of_its_spin_eV": 0.16, "hole_mass_mₑ": "over 50", "hole_masses_by_direction_mₑ": {"along c": 32, "at 12° from the normal to the ac plane": "over 50", "at 7° from the normal to the bc plane": "over 50"}, "hole_density_of_states_mass_mₑ": 24, "effective_density_of_valence_states_at_300_K_per_cm3": 2.9e+21, "distance_to_the_next_valence_band_of_its_spin_eV": 0.03}, "structure": {"cell": {"a": 6.128, "b": 6.237, "c": 6.475, "alpha": 61.3, "beta": 62.27, "gamma": 61.78}, "sites": [["Rb", "1a", 0, 0, 0], ["Rb", "2i", 0.255, 0.2381, 0.2652], ["Co", "1h", 0.5, 0.5, 0.5], ["F", "2i", 0.2257, 0.3588, 0.6507], ["F", "2i", 0.2808, 0.7593, 0.6641], ["F", "2i", 0.3793, 0.7335, 0.2168]], "relaxed_in": "r²SCAN+U (U = 2.3 eV on Co)", "starting_structure": "a calculated one from the Open Quantum Materials Database"}, "ground_state": {"method": "r²SCAN+U", "program": "dft", "energy_above_hull_meV_per_atom": 0, "magnetic_order": "antiferromagnetic", "kind_of_order_is_decided_in_this_method": false}, "notes_on_the_results": {"notes": ["Electrons: 95 mₑ at 8° from [01−1], 350 at 11° from [011] and 35000 normal to the bc plane, with a harmonic mean of 220. Their density-of-states mass, with all bands and valleys, is 23.8 mₑ. At the edge's own wavevector, the next band of its spin lies 0.22 eV higher. Among the states within 0.1 eV of the edge, that vertical distance falls to about 0.16 eV.", "Holes: 32.2 mₑ along c, 270 at 12° from the normal to the ac plane and 960 at 7° from the normal to the bc plane, with a harmonic mean of 84. Their density-of-states mass, with all bands and valleys, is 23.6 mₑ. At the edge's own wavevector, the next band of its spin lies 0.10 eV lower. Among the states within 0.1 eV of the edge, that vertical distance falls to about 0.03 eV.", "The magnetic cell is twice as large as the crystal's primitive cell. That folds the bands, so the next band can be the same one, brought from another wavevector.", "The remaining notes are on the crystal's structure and ground state.", "The magnetic order is undecided, since the lowest states are too close to rank with confidence.", "The gap depends on the order: in r²SCAN+U and on the same k-points, another state, with a net moment of 4.0 μB per formula unit, has a gap that is 0.06 eV narrower."], "on_the_method": {"known_error": "We have no test on magnets or on bands as narrow as its electrons' and holes', whose masses depend strongly on the functional and the U, and whose real carriers often hop as small polarons."}}, "run_times": {"this_property": ["r²SCAN+U single point with band energies, 4 runs (20 atoms, 108 k-points, spin-polarised): from 28 s (bands at 40 k-points) to 2.1 min (bands at 320 k-points) on 16 vCPUs (Intel Xeon), summing to 4.7 min.", "BoltzTraP2, band interpolation and Boltzmann transport (20 atoms, 10 bands, 85 irreducible k-points): 5 s on 4 vCPUs (AMD EPYC).", "Together these used 75 vCPU-minutes."]}}